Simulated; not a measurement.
{"material": "amorphous Ge₁₈Si₁₂Te₇₀", "nominal_atomic_percent": {"Ge": 18.0, "Si": 12.0, "Te": 70.0}, "how_its_cells_were_made": "A learned potential (a NEP) cooled 6 melts of about 100 atoms (starting temperature 1200 K) at 0.7 K/ps, under 0.3 GPa, and another, PET-MAD, annealed them. VASP, in r²SCAN+rVV10 without spin, then relaxed each glass's atoms and volume at 0 K. The melts were cooled under a load, which was chosen to bring six trial glasses near their measured densities. So fast a quench leaves more disorder than a real glass has, and the composition may really crystallise or unmix.", "cell": "Number 2 of 6. One cell's values scatter about the glass's.", "atoms_in_the_cell": {"Ge": 18, "Si": 12, "Te": 70}, "structure": {"method": "A learned potential's quench, last relaxed in r²SCAN+rVV10 by our DFT code.", "cubic_cell_side_angstrom": 15.231, "positions_angstrom": {"Ge": [[14.42, 14.51, 8.31], [11.28, 2.71, 7.92], [5.69, 8.25, 2.25], [12.9, 12.47, 11.59], [15.12, 9.48, 3.25], [3.35, 13.31, 6.92], [8.63, 9.58, 9.42], [6.62, 3.98, 3.89], [13.76, 6.64, 0.86], [5.04, 10.29, 0.79], [6.3, 10.28, 8.92], [0.63, 3.56, 2.5], [12.99, 4.04, 9.36], [11.04, 12.71, 2.56], [6.53, 8.73, 12.43], [11.1, 2.55, 12.61], [11.13, 10.08, 14.88], [9.44, 9.4, 2.59]], "Si": [[14.82, 7.44, 7.83], [6.83, 2.77, 0.42], [0.56, 1.06, 0.35], [1.7, 10.34, 6.55], [1.23, 4.63, 9.71], [11.15, 6.75, 7.51], [11.72, 14.97, 6.05], [3.33, 2.33, 5.34], [1.58, 9.04, 0.59], [7.63, 2.18, 12.1], [7.01, 12.27, 2.97], [0.75, 14.25, 13.04]], "Te": [[9.29, 0.5, 12.83], [1.71, 7.78, 6.53], [12.62, 12.89, 7.05], [9.85, 11.9, 9.64], [3.22, 9.96, 14.19], [2.22, 14.45, 15.09], [7.18, 14.01, 4.74], [13.5, 1.45, 6.63], [3.86, 10.97, 5.45], [5.14, 8.69, 7.24], [7.0, 2.08, 9.69], [0.43, 11.19, 1.38], [12.31, 10.57, 9.88], [14.91, 4.85, 7.58], [2.1, 1.34, 7.34], [12.81, 14.83, 10.56], [7.12, 9.91, 3.97], [5.08, 3.99, 1.77], [14.09, 0.55, 13.77], [5.85, 6.51, 13.58], [6.22, 13.04, 12.8], [1.43, 3.43, 0.03], [9.79, 0.54, 7.5], [11.44, 6.15, 9.96], [9.19, 8.34, 7.17], [12.86, 8.34, 6.57], [10.87, 12.46, 13.36], [9.01, 8.42, 11.68], [12.74, 12.24, 0.38], [3.82, 12.82, 11.3], [2.32, 4.41, 4.31], [14.74, 3.56, 11.25], [12.77, 8.59, 2.29], [8.58, 12.58, 6.71], [11.93, 6.26, 14.26], [1.56, 11.86, 8.53], [7.68, 7.87, 0.46], [8.82, 4.42, 0.13], [13.92, 5.19, 2.98], [12.64, 8.74, 13.19], [7.42, 6.27, 4.81], [14.8, 10.99, 5.33], [14.89, 1.18, 2.69], [11.2, 4.64, 6.1], [7.7, 0.81, 1.72], [0.62, 7.11, 14.57], [4.93, 5.51, 10.86], [15.19, 11.84, 12.71], [8.77, 2.59, 3.51], [4.87, 12.71, 1.77], [14.8, 8.1, 10.21], [6.56, 12.87, 8.66], [6.46, 6.63, 8.83], [2.2, 6.83, 10.56], [2.13, 8.12, 2.9], [8.99, 4.4, 12.31], [11.46, 15.1, 3.5], [3.23, 3.21, 9.16], [11.23, 3.05, 0.09], [10.94, 10.94, 4.4], [8.81, 12.59, 1.19], [2.16, 15.1, 11.12], [4.7, 9.72, 10.88], [1.58, 14.13, 4.99], [9.9, 6.9, 3.71], [3.59, 0.38, 3.77], [7.03, 10.64, 14.22], [5.54, 2.26, 13.54], [9.1, 4.09, 9.38], [5.46, 3.37, 6.17]]}}, "density": {"method": "The volume that VASP's r²SCAN+rVV10 gave after the learned potential's quench.", "known_error": "It was about 4% under the measured density in 32 chalcogenide glasses and films.", "g_per_cm3": 4.97}, "thermal_conductivity": {"method": "Calculated by the harmonic theory of Allen and Feldman, in r²SCAN+rVV10 without spin, by our plane-wave PAW DFT code. That relaxed the cell's atoms again at its volume, to 0.003 eV/Å, and found its force constants by perturbation theory, at 300 eV and Γ. They were interpolated to 4×4×4 wavevectors, with the long-ranged forces of the Born charges. A mode's diffusivity sums its couplings to the others by the heat flux, and we gave that sum's delta function a Gaussian's standard deviation of 0.3 meV, which is four spacings of the lower half of the modes. The modes have Bose–Einstein statistics, and the structure is frozen at every temperature. Anharmonicity, the long free paths of sound waves, any electrons' heat and a film's interfaces are left out.", "known_error": "It usually reads low, and it failed its check on changes. For about 35 chalcogenide glasses and films at room temperature, it gave a median of about 0.75 of the measured value, and 0.6 to 1.15 for eight in ten. Most bulk selenides read about 0.7, as did Ge₂Sb₂Te₅, the best-measured film, while one laboratory's films and two Te-rich glasses mostly read high. It followed the changes among bulk Ge–Ga–Se glasses, but among like tellurides it did worse than assuming none. Other temperatures are unchecked, and many such glasses soften or crystallise below 600 K.", "at_300_k_w_per_m_k": 0.117, "along_x_y_and_z_at_300_k_w_per_m_k": [0.116, 0.123, 0.111], "by_temperature_w_per_m_k": {"100 K": 0.11, "150 K": 0.114, "200 K": 0.115, "250 K": 0.116, "300 K": 0.117, "400 K": 0.117, "500 K": 0.117, "600 K": 0.117}}, "dielectric_response": {"method": "Perturbation theory in r²SCAN+rVV10 by our DFT code, on one shifted k-point, with the ions' part from the harmonic modes at Γ. One soft mode can dominate that part in a cell.", "known_error": "These weren't checked against measurements, and defect levels in a quenched cell's gap can inflate them. In 99 chalcogenide cells the electronic constant was a median 6% above that of a method in VASP, and the static one 9%. In this cell, the program warned that the k-points may be too few for this response.", "electronic_dielectric_constant": 13.1, "static_dielectric_constant": 26.5, "mean_born_charges_e": {"Ge": 2.0, "Si": 2.16, "Te": -0.89}}, "run_times": ["r²SCAN+rVV10 relaxation, perturbation theory with a field and Allen–Feldman sums in our DFT code (100 atoms): 2,832 s on 16 vCPUs (AMD EPYC)."]}